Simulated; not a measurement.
{"formula": "CdPdF6", "space_group": "R-3", "property": "doping limits", "method": {"name": "r²SCAN supercells of the charged native defects, at one k-point, corrected for their size, and set against HSE06's band edges", "program": "VASP 6.6.1, with our DFT code for the band edges and the permittivity, and pydefect 0.10.1 for the correction", "known_error": "Where two crystals' limits differed by 0.75 eV or more, the one with the lower value had reached the higher measured carrier density in 26 of 26 p-type pairs, mostly against three oxides, and 36 of 47 n-type ones, and in wide gaps the limits can be too hopeful by 0.7 eV or more."}, "notes": ["The limits are from vacancies of Cd, Pd and F; the vacancy of a whole PdF₆ ion; interstitial Cd, Pd and F; the antisites F on Cd, F on Pd, Cd on F, Pd on F, Pd on Cd and Cd on Pd. Net charges are in brackets, with any spin. With its electrons paired, each is taken at its usual charges, or, if it has none, at growing charges of both signs, up to one that is too great for it, and beyond 4 only as far as its ions' full charges lead. Unpaired electrons are tried where one of those states has a level for them. A listed state needn't be the defect's stable one anywhere in the gap, and at a high charge may include carriers that the host traps beside it. No molecular ion was calculated as an interstitial. The supercell has 64 atoms, and its images lie 10.2 Å apart. There, at one mean-value k-point, away from Γ, VASP relaxed 85 defect structures with PBEsol, and then, with r²SCAN, each defect's best at each charge that it held. A relaxation stops, often at its first step in the second functional, once it is predicted to gain under 4 meV more in the first or 8 meV in the second, and that gain is counted. One that runs out of steps may have up to 50 meV left. The size correction (after Kumagai and Oba) uses a static permittivity of 5.4 to 6.2 by axis.", "A limit is the Fermi level at which the first of these native defects costs nothing, and says nothing of whether a dopant dissolves or is shallow. The growth may be as rich in F as the element is at 0 K, and isn't limited by the hot gas.", "The remaining notes are on the crystal's structure and ground state.", "In our tests on compounds of Rh, Ir, Pd, Pt or Au with oxygen or a halogen, the gap in r²SCAN was typically 30 to 50% narrower than HSE06's, which may itself be too wide."], "caution": "Some of these results are doubtful; see the notes after them.", "structure": {"cell": {"a": 5.085, "c": 14.476}, "sites": [["Cd", "3a", 0, 0, 0], ["Pd", "3b", 0, 0, 0.5], ["F", "18f", 0.0217, 0.3673, 0.0892]], "relaxed_in": "r²SCAN", "starting_structure": "a calculated one from the Materials Project"}, "values": {"host_band_gap_eV": 4.08, "p_type_limit_above_valence_band_eV": -0.17, "n_type_limit_below_conduction_band_eV": -0.01, "growth_for_these_limits": "the best for each doping", "are_only_lower_bounds": true}, "ground_state": {"method": "r²SCAN", "program": "our DFT code", "energy_above_hull_meV_per_atom": 0, "magnetic_order": "none"}, "notes_on_the_results": {"notes": ["Aligned by the mean electrostatic potential, HSE06's valence-band top lies 1.27 eV below r²SCAN's, and its conduction-band bottom 0.51 eV above r²SCAN's, whose gap is 2.31 eV with the supercell's settings. In compounds of Pd, HSE06's gap may err either way, and the limits with it, which we haven't checked. The chemical potentials are bounded by the crystal's competing phases, calculated in our DFT code with r²SCAN at 0 K. Any lower form of its own formula is ignored.", "p-type limit: −0.17 eV, counted from the valence-band top into the gap, and so inside the band. Only with the Fermi level there would interstitial Cd (2+) and Pd on Cd (2+) cost nothing. In a gap this wide, the error in that edge leaves it open whether p-type doping is hindered. This is in the growth that favours p-type doping most, with chemical potentials, counted from the elements at 0 K, of −7.60 eV for Cd, −7.33 eV for Pd and 0.00 eV for F, in equilibrium with F₂.", "In that growth, with the Fermi level at the valence-band top, the formation energies, in the order in which the donors would pin it, are 0.35 eV for interstitial Cd (2+), 0.35 eV for Pd on Cd (2+), 1.08 eV for the PdF₆ vacancy (2+), 0.72 eV for interstitial F (+), 3.55 eV for interstitial Pd (4+), 2.94 eV for interstitial Pd (3+, spin 1/2), 3.23 eV for Cd on F (3+), 1.15 eV for Pd on Cd (+, spin 1/2), 1.22 eV for the F vacancy (+), 1.38 eV for F on Cd (+), 3.35 eV for interstitial Pd (2+, spin 1), 3.51 eV for Cd on F (2+, spin 1/2), 6.20 eV for Pd on F (3+), 2.72 eV for interstitial Cd (+, spin 1/2), 6.32 eV for Pd on F (2+, spin 1/2), 5.43 eV for interstitial Pd (+, spin 3/2), 5.50 eV for Cd on F (+) and 7.96 eV for Pd on F (+). Where a defect costs more at a greater charge, by these energies it never takes that charge with the Fermi level in the gap. For a lower form of Cd on F (3+) there is only a rough estimate from PBEsol, by which it would pin the Fermi level later. Interstitial Cd (2+) has 6 F at 2.16 to 2.36 Å.", "n-type limit: −0.01 eV, counted from the conduction-band bottom into the gap, and so inside the band. Only with the Fermi level there would the Cd vacancy (2−) cost nothing. In a gap this wide, the error in that edge leaves it open whether n-type doping is hindered. This is in the growth that favours n-type doping most, with chemical potentials, counted from the elements at 0 K, of −4.46 eV for Cd, −1.39 eV for Pd and −1.52 eV for F, in equilibrium with solid CdF₂ from the Materials Project and solid PdF₃ from our own calculations. The limit depends on how stable solid PdF₃ really is, for which only a predicted structure was used.", "In that growth, with the Fermi level at the conduction-band bottom, the formation energies, in the order in which the acceptors would pin it, are 0.01 eV for the Cd vacancy (2−), 1.52 eV for the Pd vacancy (4−), 1.17 eV for Cd on Pd (2−), 0.72 eV for interstitial F (−), 0.86 eV for the F vacancy (−), 2.31 eV for Cd on F (2−, spin 3/2), 3.51 eV for F on Cd (3−), 2.49 eV for F on Cd (2−, spin 1/2), 4.79 eV for F on Pd (3−), 1.78 eV for the Cd vacancy (−, spin 1/2), 2.38 eV for Cd on Pd (−, spin 1/2), 2.80 eV for Pd on F (−), 3.02 eV for Cd on F (−, spin 1) and 3.82 eV for F on Cd (−). Where a defect costs more at a greater charge, by these energies it never takes that charge with the Fermi level in the gap. For a lower form of F on Pd (3−) and F on Pd (4−) there is only a rough estimate from PBEsol, by which each would pin the Fermi level later. Around the Cd vacancy (2−), its 6 nearest F (at first 2.23 Å away) move about 0.05 Å outwards.", "F on Cd (3+), F on Cd (2+), F on Pd (+), Pd on F (5+), Pd on F (4+), the Pd vacancy (3−), F on Pd (−) and F on Pd (2−) are left out, since each doesn't hold that charge here, and takes electrons from the valence band or from distant atoms. The Pd vacancy (5−), Cd on F (3−), Pd on F (3−) and Pd on F (2−) are left out, since each doesn't hold that charge here, and gives electrons to the conduction band or to distant atoms. F on Pd (5−) is left out, since it gave no energy, so a limit may in truth lie deeper in the gap. Whether a defect holds a charge was tested only in PBEsol or r²SCAN, so a state that is left out might be held with the Fermi level between r²SCAN's band edge and HSE06's. Both limits lie beyond r²SCAN's own band edges, so such a state could pin the Fermi level sooner. One of the runs for each of F on Cd (3−) and Cd on F (−, spin 1) gave no usable energy, so a cheaper form may have been missed.", "A self-trapped hole in the perfect crystal, which isn't counted here, costs nothing with the Fermi level 0.60 eV above the valence-band top, so by this method it pins the Fermi level there first.", "A self-trapped electron in the perfect crystal, which isn't counted here, costs nothing with the Fermi level 0.93 eV below the conduction-band bottom, so by this method it pins the Fermi level there first."]}, "run_times": {"this_property": ["Our DFT code, r²SCAN single point (8 atoms, 98 k-points): 5 s on 4 vCPUs (Intel Xeon).", "Our DFT code, HSE06 single point with band energies (8 atoms, 98 k-points, bands at 1 k-point): 40 s on 16 vCPUs (Intel Xeon).", "Our DFT code, r²SCAN single point with band energies (8 atoms, 196 k-points, bands at 4 k-points): 10 s on 4 vCPUs (Intel Xeon).", "Our DFT code, r²SCAN DFPT Γ-point phonons, permittivity and Born charges with their ground state (8 atoms, 162 k-points, further k-points of its own for the field's response): 20 s on 16 vCPUs (Intel Xeon).", "pydefect, finite-size charge corrections, 116 runs: 1 to 4 s each on 4 vCPUs, summing to 4.0 min.", "Its runs, timed or not, include those on the perfect crystal, and any on an element, but not those behind its hull of competing phases."]}}